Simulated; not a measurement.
{"material": "amorphous Mg₀.₆Ta₀.₄O₁.₆ on GaN", "family": "amorphous insulators on GaN and silicon carbide", "design": {"channel": "GaN", "host": "Mg", "guest": "Ta", "share": 0.4, "nitrogen": 0}, "what": "one periodic stack of amorphous Mg₀.₆Ta₀.₄O₁.₆ and GaN(0001), with two interfaces", "formula": "Ga120Mg27Ta18H18N120O81", "method": "Quenched from the melt with the learned potential PET-MAD, and partly relaxed in r²SCAN with the channel's inner planes held. The barriers use this stack's line-up, HSE06 edges for the channel, and dielectric-dependent PBE0 edges for the vibrating glass. The channel is two mirrored halves, whose backs are capped with hydrogen and face each other across a gap.", "check_against_measurements": {"summary": "Barriers for holes were compared with 18 photoemission values from three groups, mostly of simple oxides on GaN. A change of insulator within one group's values was 0.63 eV off, against 1.03 eV for predicting no change, but among the metal oxides alone it was hardly better than predicting no change. Barriers for electrons failed the same check (1.6 eV off, no better than no change), and oxynitrides, the interface's own dipole and the other properties are unchecked.", "properties": {"barrier for holes": {"bar": "missed, with an error in a change of 0.63 eV, where 0.5 was allowed and predicting no change gives 1.03", "least_change_taken_as_resolved": "0.65 eV"}}, "failed": {"barrier for electrons": "an error in a change of 1.63 eV, against a bar of 0.50 and 1.60 for predicting no change"}}, "known_limit": "Against 12 measured cases on GaN and SiC, ten of this method's conduction edges were within about 0.8 eV, as often high as low. MgO's was about 3 eV too low, and that of an oxide of Al and Ti 1.5 eV too high. So a change in the barrier for electrons between insulators was no better than predicting none.", "caveats": ["By our own rule, a cell is partly crystallised if its cations' strongest Bragg peak is over half a perfect crystal's. Glassy ones have 0.15 to 0.4 of it, and some lie between.", "The hybrid's gaps of these glasses can miss those of real films by about 2 eV either way. Silica's is 9.9 eV against a measured 8.9 (Afanas'ev and Stesmans, 2000), and MgO's barriers on GaN are 2.3 eV for holes and 0.1 for electrons, against a measured 1.2 and 2.8 (Supardan and colleagues, 2019)."], "why_null": "On GaN, this method put the conduction edge about 3 eV too low for MgO, and 1.5 eV too high for an oxide of Al and Ti, so it gives no barrier for electrons for insulators like those.", "against_photoemission": "This very pair wasn't compared. In the check's MgO on GaN, the insulator's conduction edge over the channel's valence edge is 2.91 eV below one group's measured value, and the barrier for holes is 1.12 eV above one group's measured value. This design may miss by another amount.", "quench_ps": 14.4, "partly_crystallised": false, "strongest_bragg_peak_of_the_cations": 0.281, "barriers_ev": {"electrons": null, "holes": 1.489}, "r2scan_gap_at_one_k_point_ev": 2.417, "largest_force_left_ev_angstrom": 0.043, "structure_from_learned_potential": {"lattice_angstrom": [[9.567, 5.524, 0.0], [-9.567, 5.524, 0.0], [0.0, 0.0, 46.193]], "sites_fractional": [["Ga", 0.0011, 0.5029, 0.607], ["Ga", 0.168, 0.8378, 0.6061], ["Ga", 0.0013, 0.0046, 0.6061], ["Ga", 0.1679, 0.337, 0.6082], ["Ga", 0.3377, 0.6696, 0.6082], ["Ga", 0.3329, 0.1691, 0.6074], ["Ga", 0.5035, 0.5047, 0.607], ["Ga", 0.6648, 0.8348, 0.6058], ["Ga", 0.4964, 0.0006, 0.6092], ["Ga", 0.6681, 0.3369, 0.6074], ["Ga", 0.8325, 0.6694, 0.6058], ["Ga", 0.8344, 0.1736, 0.6049], ["N", 0.1692, 0.669, 0.594], ["N", 0.3336, 0.0041, 0.593], ["N", 0.1678, 0.1721, 0.5934], ["N", 0.3344, 0.5014, 0.594], ["N", 0.4994, 0.8362, 0.5932], ["N", 0.4998, 0.3362, 0.5935], ["N", 0.6671, 0.6697, 0.5925], ["N", 0.8326, 0.0037, 0.5932], ["N", 0.664, 0.1674, 0.5939], ["N", 0.8365, 0.5041, 0.5931], ["N", 0.9997, 0.8362, 0.5928], ["N", 0.0039, 0.3389, 0.593], ["Ga", 0.1673, 0.6668, 0.5515], ["Ga", 0.3339, 0.0008, 0.5512], ["Ga", 0.1674, 0.1678, 0.5512], ["Ga", 0.3334, 0.5002, 0.5515], ["Ga", 0.4994, 0.8338, 0.5513], ["Ga", 0.4998, 0.3336, 0.5514], ["Ga", 0.6665, 0.6667, 0.5506], ["Ga", 0.8332, 0.0002, 0.5509], ["Ga", 0.6653, 0.1662, 0.5514], ["Ga", 0.8338, 0.5002, 0.551], ["Ga", 0.0001, 0.8336, 0.5508], ["Ga", 0.0013, 0.3345, 0.5508], ["N", 0.0, 0.5, 0.5373], ["N", 0.1667, 0.8333, 0.5373], ["N", 0.0, 0.0, 0.5373], ["N", 0.1667, 0.3333, 0.5373], ["N", 0.3333, 0.6667, 0.5373], ["N", 0.3333, 0.1667, 0.5373], ["N", 0.5, 0.5, 0.5373], ["N", 0.6667, 0.8333, 0.5373], ["N", 0.5, 0.0, 0.5373], ["N", 0.6667, 0.3333, 0.5373], ["N", 0.8333, 0.6667, 0.5373], ["N", 0.8333, 0.1667, 0.5373], ["Ga", 0.0, 0.5, 0.495], ["Ga", 0.1667, 0.8333, 0.495], ["Ga", 0.0, 0.0, 0.495], ["Ga", 0.1667, 0.3333, 0.495], ["Ga", 0.3333, 0.6667, 0.495], ["Ga", 0.3333, 0.1667, 0.495], ["Ga", 0.5, 0.5, 0.495], ["Ga", 0.6667, 0.8333, 0.495], ["Ga", 0.5, 0.0, 0.495], ["Ga", 0.6667, 0.3333, 0.495], ["Ga", 0.8333, 0.6667, 0.495], ["Ga", 0.8333, 0.1667, 0.495], ["N", 0.1667, 0.6667, 0.4811], ["N", 0.3333, 1.0, 0.4811], ["N", 0.1667, 0.1667, 0.4811], ["N", 0.3333, 0.5, 0.4811], ["N", 0.5, 0.8333, 0.4811], ["N", 0.5, 0.3333, 0.4811], ["N", 0.6667, 0.6667, 0.4811], ["N", 0.8333, 1.0, 0.4811], ["N", 0.6667, 0.1667, 0.4811], ["N", 0.8333, 0.5, 0.4811], ["N", 0.0, 0.8333, 0.4811], ["N", 1.0, 0.3333, 0.4811], ["Ga", 0.1667, 0.6667, 0.4387], ["Ga", 0.3333, 1.0, 0.4387], ["Ga", 0.1667, 0.1667, 0.4387], ["Ga", 0.3333, 0.5, 0.4387], ["Ga", 0.5, 0.8333, 0.4387], ["Ga", 0.5, 0.3333, 0.4387], ["Ga", 0.6667, 0.6667, 0.4387], ["Ga", 0.8333, 1.0, 0.4387], ["Ga", 0.6667, 0.1667, 0.4387], ["Ga", 0.8333, 0.5, 0.4387], ["Ga", 0.0, 0.8333, 0.4387], ["Ga", 1.0, 0.3333, 0.4387], ["N", 0.0, 0.5, 0.4249], ["N", 0.1667, 0.8333, 0.4249], ["N", 0.0, 0.0, 0.4249], ["N", 0.1667, 0.3333, 0.4249], ["N", 0.3333, 0.6667, 0.4249], ["N", 0.3333, 0.1667, 0.4249], ["N", 0.5, 0.5, 0.4249], ["N", 0.6667, 0.8333, 0.4249], ["N", 0.5, 0.0, 0.4249], ["N", 0.6667, 0.3333, 0.4249], ["N", 0.8333, 0.6667, 0.4249], ["N", 0.8333, 0.1667, 0.4249], ["Ga", 0.0, 0.5, 0.3825], ["Ga", 0.1667, 0.8333, 0.3825], ["Ga", 0.0, 0.0, 0.3825], ["Ga", 0.1667, 0.3333, 0.3825], ["Ga", 0.3333, 0.6667, 0.3825], ["Ga", 0.3333, 0.1667, 0.3825], ["Ga", 0.5, 0.5, 0.3825], ["Ga", 0.6667, 0.8333, 0.3825], ["Ga", 0.5, 0.0, 0.3825], ["Ga", 0.6667, 0.3333, 0.3825], ["Ga", 0.8333, 0.6667, 0.3825], ["Ga", 0.8333, 0.1667, 0.3825], ["N", 0.1667, 0.6667, 0.3686], ["N", 0.3333, 1.0, 0.3686], ["N", 0.1667, 0.1667, 0.3686], ["N", 0.3333, 0.5, 0.3686], ["N", 0.5, 0.8333, 0.3686], ["N", 0.5, 0.3333, 0.3686], ["N", 0.6667, 0.6667, 0.3686], ["N", 0.8333, 1.0, 0.3686], ["N", 0.6667, 0.1667, 0.3686], ["N", 0.8333, 0.5, 0.3686], ["N", 0.0, 0.8333, 0.3686], ["N", 1.0, 0.3333, 0.3686], ["H", 0.3333, 1.0, 0.3466], ["H", 0.1667, 0.1667, 0.3466], ["H", 0.3333, 0.5, 0.3466], ["H", 0.5, 0.8333, 0.3466], ["H", 0.6667, 0.6667, 0.3466], ["H", 0.6667, 0.1667, 0.3466], ["H", 0.8333, 0.5, 0.3466], ["H", 0.0, 0.8333, 0.3466], ["H", 1.0, 0.3333, 0.3466], ["Ga", 0.9986, 0.4968, 0.9996], ["Ga", 0.1636, 0.8316, 0.0021], ["Ga", 0.9993, 0.9973, 0.0008], ["Ga", 0.1669, 0.3296, 0.0026], ["Ga", 0.3329, 0.6657, 0.0019], ["Ga", 0.3328, 0.165, 0.0005], ["Ga", 0.4997, 0.4984, 0.9994], ["Ga", 0.6631, 0.8306, 0.9975], ["Ga", 0.5003, 0.9989, 0.0011], ["Ga", 0.6639, 0.3309, 0.9992], ["Ga", 0.8326, 0.6627, 0.0005], ["Ga", 0.8342, 0.1655, 0.0011], ["N", 0.1632, 0.6636, 0.0142], ["N", 0.3323, 0.9984, 0.0144], ["N", 0.166, 0.1629, 0.0149], ["N", 0.3341, 0.4995, 0.014], ["N", 0.5013, 0.8331, 0.0143], ["N", 0.4981, 0.3313, 0.0142], ["N", 0.6663, 0.6667, 0.013], ["N", 0.8306, 0.9956, 0.0129], ["N", 0.6666, 0.1658, 0.0135], ["N", 0.8322, 0.4948, 0.0138], ["N", 0.9968, 0.8294, 0.0146], ["N", 0.0011, 0.3335, 0.0148], ["Ga", 0.1657, 0.6657, 0.0565], ["Ga", 0.3335, 0.0002, 0.0565], ["Ga", 0.1669, 0.1659, 0.0568], ["Ga", 0.3342, 0.5001, 0.0564], ["Ga", 0.5012, 0.8337, 0.0563], ["Ga", 0.5, 0.3332, 0.0561], ["Ga", 0.6666, 0.6671, 0.0556], ["Ga", 0.8325, 0.9987, 0.0557], ["Ga", 0.6668, 0.1672, 0.0561], ["Ga", 0.8332, 0.499, 0.056], ["Ga", 0.9993, 0.8326, 0.0566], ["Ga", 0.0002, 0.3339, 0.0566], ["N", 0.0, 0.5, 0.0701], ["N", 0.1667, 0.8333, 0.0701], ["N", 0.0, 0.0, 0.0701], ["N", 0.1667, 0.3333, 0.0701], ["N", 0.3333, 0.6667, 0.0701], ["N", 0.3333, 0.1667, 0.0701], ["N", 0.5, 0.5, 0.0701], ["N", 0.6667, 0.8333, 0.0701], ["N", 0.5, 0.0, 0.0701], ["N", 0.6667, 0.3333, 0.0701], ["N", 0.8333, 0.6667, 0.0701], ["N", 0.8333, 0.1667, 0.0701], ["Ga", 0.0, 0.5, 0.1124], ["Ga", 0.1667, 0.8333, 0.1124], ["Ga", 0.0, 0.0, 0.1124], ["Ga", 0.1667, 0.3333, 0.1124], ["Ga", 0.3333, 0.6667, 0.1124], ["Ga", 0.3333, 0.1667, 0.1124], ["Ga", 0.5, 0.5, 0.1124], ["Ga", 0.6667, 0.8333, 0.1124], ["Ga", 0.5, 0.0, 0.1124], ["Ga", 0.6667, 0.3333, 0.1124], ["Ga", 0.8333, 0.6667, 0.1124], ["Ga", 0.8333, 0.1667, 0.1124], ["N", 0.1667, 0.6667, 0.1263], ["N", 0.3333, 1.0, 0.1263], ["N", 0.1667, 0.1667, 0.1263], ["N", 0.3333, 0.5, 0.1263], ["N", 0.5, 0.8333, 0.1263], ["N", 0.5, 0.3333, 0.1263], ["N", 0.6667, 0.6667, 0.1263], ["N", 0.8333, 1.0, 0.1263], ["N", 0.6667, 0.1667, 0.1263], ["N", 0.8333, 0.5, 0.1263], ["N", 0.0, 0.8333, 0.1263], ["N", 1.0, 0.3333, 0.1263], ["Ga", 0.1667, 0.6667, 0.1687], ["Ga", 0.3333, 1.0, 0.1687], ["Ga", 0.1667, 0.1667, 0.1687], ["Ga", 0.3333, 0.5, 0.1687], ["Ga", 0.5, 0.8333, 0.1687], ["Ga", 0.5, 0.3333, 0.1687], ["Ga", 0.6667, 0.6667, 0.1687], ["Ga", 0.8333, 1.0, 0.1687], ["Ga", 0.6667, 0.1667, 0.1687], ["Ga", 0.8333, 0.5, 0.1687], ["Ga", 0.0, 0.8333, 0.1687], ["Ga", 1.0, 0.3333, 0.1687], ["N", 0.0, 0.5, 0.1825], ["N", 0.1667, 0.8333, 0.1825], ["N", 0.0, 0.0, 0.1825], ["N", 0.1667, 0.3333, 0.1825], ["N", 0.3333, 0.6667, 0.1825], ["N", 0.3333, 0.1667, 0.1825], ["N", 0.5, 0.5, 0.1825], ["N", 0.6667, 0.8333, 0.1825], ["N", 0.5, 0.0, 0.1825], ["N", 0.6667, 0.3333, 0.1825], ["N", 0.8333, 0.6667, 0.1825], ["N", 0.8333, 0.1667, 0.1825], ["Ga", 0.0, 0.5, 0.2249], ["Ga", 0.1667, 0.8333, 0.2249], ["Ga", 0.0, 0.0, 0.2249], ["Ga", 0.1667, 0.3333, 0.2249], ["Ga", 0.3333, 0.6667, 0.2249], ["Ga", 0.3333, 0.1667, 0.2249], ["Ga", 0.5, 0.5, 0.2249], ["Ga", 0.6667, 0.8333, 0.2249], ["Ga", 0.5, 0.0, 0.2249], ["Ga", 0.6667, 0.3333, 0.2249], ["Ga", 0.8333, 0.6667, 0.2249], ["Ga", 0.8333, 0.1667, 0.2249], ["N", 0.1667, 0.6667, 0.2388], ["N", 0.3333, 1.0, 0.2388], ["N", 0.1667, 0.1667, 0.2388], ["N", 0.3333, 0.5, 0.2388], ["N", 0.5, 0.8333, 0.2388], ["N", 0.5, 0.3333, 0.2388], ["N", 0.6667, 0.6667, 0.2388], ["N", 0.8333, 1.0, 0.2388], ["N", 0.6667, 0.1667, 0.2388], ["N", 0.8333, 0.5, 0.2388], ["N", 0.0, 0.8333, 0.2388], ["N", 1.0, 0.3333, 0.2388], ["H", 0.3333, 1.0, 0.2608], ["H", 0.1667, 0.1667, 0.2608], ["H", 0.3333, 0.5, 0.2608], ["H", 0.5, 0.8333, 0.2608], ["H", 0.6667, 0.6667, 0.2608], ["H", 0.6667, 0.1667, 0.2608], ["H", 0.8333, 0.5, 0.2608], ["H", 0.0, 0.8333, 0.2608], ["H", 1.0, 0.3333, 0.2608], ["Mg", 0.3318, 0.3356, 0.9387], ["Mg", 0.4307, 0.9862, 0.8814], ["O", 0.3878, 0.3573, 0.6963], ["O", 0.5233, 0.6834, 0.6933], ["O", 0.1631, 0.3178, 0.9624], ["O", 0.1558, 0.9928, 0.6921], ["O", 0.8454, 0.0107, 0.7939], ["O", 0.7139, 0.8679, 0.7498], ["O", 0.4604, 0.6205, 0.8927], ["O", 0.5334, 0.8986, 0.7864], ["Mg", 0.0758, 0.1997, 0.8809], ["Mg", 0.5155, 0.17, 0.9337], ["O", 0.8064, 0.4941, 0.9125], ["Ta", 0.0175, 0.3306, 0.9419], ["O", 0.2898, 0.7875, 0.6976], ["O", 0.1905, 0.9084, 0.7524], ["Ta", 0.6108, 0.7814, 0.9181], ["O", 0.2145, 0.5926, 0.859], ["O", 0.6745, 0.3606, 0.6458], ["O", 0.0067, 0.4874, 0.9579], ["O", 0.1601, 0.4905, 0.6954], ["Mg", 0.8646, 0.5526, 0.7316], ["O", 0.3293, 0.9986, 0.9178], ["O", 0.0233, 0.9109, 0.7972], ["O", 0.9006, 0.7262, 0.752], ["O", 0.33, 0.1705, 0.6475], ["O", 0.3527, 0.6505, 0.746], ["Ta", 0.2134, 0.6368, 0.7238], ["O", 0.8146, 0.3867, 0.848], ["O", 0.0274, 0.9914, 0.9618], ["O", 0.8307, 0.6318, 0.9613], ["Mg", 0.8297, 0.5049, 0.6672], ["O", 0.0032, 0.4996, 0.6484], ["O", 0.8538, 0.3469, 0.695], ["O", 0.6524, 0.4176, 0.7998], ["O", 0.674, 0.0303, 0.6933], ["O", 0.9501, 0.5834, 0.8059], ["Mg", 0.7744, 0.1191, 0.8842], ["O", 0.823, 0.1545, 0.7404], ["O", 0.9224, 0.1632, 0.8506], ["Ta", 0.6736, 0.1798, 0.714], ["Ta", 0.6753, 0.6795, 0.6735], ["O", 0.3335, 0.698, 0.9628], ["O", 0.1755, 0.6902, 0.9149], ["O", 0.7328, 0.1903, 0.797], ["O", 0.8669, 0.1953, 0.6448], ["Ta", 0.1646, 0.0172, 0.9356], ["O", 0.9837, 0.705, 0.6987], ["O", 0.4947, 0.9404, 0.8462], ["Mg", 0.5634, 0.5245, 0.7892], ["O", 0.7345, 0.6976, 0.8005], ["O", 0.234, 0.7639, 0.8041], ["O", 0.8255, 0.677, 0.6464], ["Mg", 0.5011, 0.8431, 0.6696], ["O", 0.0483, 0.0133, 0.8609], ["O", 0.4378, 0.8201, 0.9091], ["Ta", 0.6719, 0.5016, 0.9366], ["O", 0.5092, 0.3626, 0.9117], ["Ta", 0.0596, 0.8757, 0.7244], ["Mg", 0.4719, 0.4562, 0.8771], ["Mg", 0.2429, 0.0832, 0.7807], ["O", 0.3385, 0.6633, 0.6482], ["O", 0.1783, 0.162, 0.9134], ["Mg", 0.164, 0.1611, 0.6696], ["O", 0.3247, 0.1601, 0.9598], ["O", 0.2006, 0.4468, 0.9153], ["O", 0.4809, 0.9984, 0.9608], ["Mg", 0.581, 0.2377, 0.7792], ["Ta", 0.41, 0.9183, 0.8114], ["O", 0.1751, 0.1943, 0.8048], ["Ta", 0.9925, 0.325, 0.673], ["Ta", 0.7137, 0.0479, 0.7728], ["O", 0.8665, 0.1918, 0.9621], ["O", 0.1667, 0.342, 0.6498], ["O", 0.501, 0.4886, 0.9598], ["O", 0.0006, 0.0087, 0.6457], ["O", 0.6428, 0.3324, 0.9596], ["Mg", 0.322, 0.0003, 0.6675], ["Mg", 0.999, 0.8418, 0.6635], ["O", 0.9874, 0.1696, 0.691], ["Ta", 0.8533, 0.8434, 0.7768], ["Mg", 0.831, 0.0088, 0.6618], ["Mg", 0.3473, 0.5055, 0.6711], ["O", 0.4067, 0.242, 0.7555], ["O", 0.9172, 0.6986, 0.853], ["Mg", 0.9869, 0.6438, 0.9341], ["O", 0.9486, 0.2463, 0.9064], ["O", 0.158, 0.8327, 0.6459], ["Mg", 0.5416, 0.6997, 0.7367], ["O", 0.6909, 0.3667, 0.7382], ["O", 0.5177, 0.5228, 0.6475], ["Ta", 0.329, 0.839, 0.9417], ["O", 0.6834, 0.5326, 0.6939], ["O", 0.8221, 0.8498, 0.6903], ["O", 0.4666, 0.9758, 0.6479], ["O", 0.6119, 0.1577, 0.8948], ["Mg", 0.8501, 0.0117, 0.7196], ["O", 0.1662, 0.8346, 0.961], ["O", 0.0401, 0.8451, 0.9117], ["O", 0.2351, 0.896, 0.8605], ["Ta", 0.512, 0.3656, 0.7269], ["Mg", 0.5046, 0.3297, 0.6642], ["Ta", 0.059, 0.8573, 0.8704], ["Mg", 0.8866, 0.2823, 0.8258], ["Mg", 0.9861, 0.0557, 0.8248], ["O", 0.5522, 0.5318, 0.7466], ["Mg", 0.1772, 0.6788, 0.6617], ["O", 0.0865, 0.4063, 0.814], ["O", 0.5766, 0.0917, 0.7483], ["O", 0.2666, 0.3476, 0.8611], ["Ta", 0.7843, 0.5208, 0.8296], ["Ta", 0.2307, 0.3669, 0.8219], ["O", 0.062, 0.6068, 0.7464], ["Mg", 0.6848, 0.3543, 0.8827], ["O", 0.6345, 0.476, 0.8571], ["O", 0.7278, 0.9321, 0.8976], ["O", 0.9906, 0.9852, 0.7407], ["O", 0.4061, 0.079, 0.8004], ["Mg", 0.07, 0.7401, 0.7805], ["O", 0.6408, 0.8277, 0.9575], ["O", 0.6889, 0.6656, 0.9162], ["O", 0.5295, 0.2091, 0.6975], ["Mg", 0.114, 0.5907, 0.8245], ["O", 0.6647, 0.8336, 0.6461], ["O", 0.3954, 0.4963, 0.8066], ["Ta", 0.2801, 0.6142, 0.8954]]}, "structure_after_r2scan": {"lattice_angstrom": [[9.567, 5.524, 0.0], [-9.567, 5.524, 0.0], [0.0, 0.0, 46.193]], "sites_fractional": [["Ga", 0.0005, 0.5001, 0.6073], ["Ga", 0.1677, 0.8355, 0.6064], ["Ga", 0.0009, 0.0025, 0.6063], ["Ga", 0.1674, 0.3346, 0.6084], ["Ga", 0.3373, 0.6671, 0.6082], ["Ga", 0.3324, 0.1663, 0.6076], ["Ga", 0.5029, 0.5023, 0.607], ["Ga", 0.6647, 0.8324, 0.606], ["Ga", 0.4962, 0.9981, 0.6095], ["Ga", 0.668, 0.3347, 0.6077], ["Ga", 0.8322, 0.6671, 0.6058], ["Ga", 0.8342, 0.1711, 0.6053], ["N", 0.1686, 0.6666, 0.5941], ["N", 0.3335, 0.0018, 0.5932], ["N", 0.1675, 0.17, 0.5936], ["N", 0.334, 0.4992, 0.5941], ["N", 0.4995, 0.834, 0.5934], ["N", 0.4996, 0.334, 0.5937], ["N", 0.6669, 0.6675, 0.5926], ["N", 0.8324, 0.0016, 0.5933], ["N", 0.6642, 0.1654, 0.5941], ["N", 0.8363, 0.5021, 0.5933], ["N", 0.9995, 0.8343, 0.593], ["N", 0.0036, 0.3367, 0.5932], ["Ga", 0.1672, 0.6666, 0.5516], ["Ga", 0.3339, 0.0006, 0.5513], ["Ga", 0.1674, 0.1677, 0.5514], ["Ga", 0.3333, 0.4999, 0.5516], ["Ga", 0.4995, 0.8338, 0.5515], ["Ga", 0.4998, 0.3333, 0.5515], ["Ga", 0.6665, 0.6666, 0.5507], ["Ga", 0.8331, 1.0, 0.551], ["Ga", 0.6652, 0.1659, 0.5517], ["Ga", 0.8338, 0.5001, 0.5512], ["Ga", 0.0001, 0.8335, 0.551], ["Ga", 0.0013, 0.3343, 0.551], ["N", 0.0, 0.5, 0.5373], ["N", 0.1667, 0.8333, 0.5373], ["N", 0.0, 0.0, 0.5373], ["N", 0.1667, 0.3333, 0.5373], ["N", 0.3333, 0.6667, 0.5373], ["N", 0.3333, 0.1667, 0.5373], ["N", 0.5, 0.5, 0.5373], ["N", 0.6667, 0.8333, 0.5373], ["N", 0.5, 0.0, 0.5373], ["N", 0.6667, 0.3333, 0.5373], ["N", 0.8333, 0.6667, 0.5373], ["N", 0.8333, 0.1667, 0.5373], ["Ga", 0.0, 0.5, 0.495], ["Ga", 0.1667, 0.8333, 0.495], ["Ga", 0.0, 0.0, 0.495], ["Ga", 0.1667, 0.3333, 0.495], ["Ga", 0.3333, 0.6667, 0.495], ["Ga", 0.3333, 0.1667, 0.495], ["Ga", 0.5, 0.5, 0.495], ["Ga", 0.6667, 0.8333, 0.495], ["Ga", 0.5, 0.0, 0.495], ["Ga", 0.6667, 0.3333, 0.495], ["Ga", 0.8333, 0.6667, 0.495], ["Ga", 0.8333, 0.1667, 0.495], ["N", 0.1667, 0.6667, 0.4811], ["N", 0.3333, 1.0, 0.4811], ["N", 0.1667, 0.1667, 0.4811], ["N", 0.3333, 0.5, 0.4811], ["N", 0.5, 0.8333, 0.4811], ["N", 0.5, 0.3333, 0.4811], ["N", 0.6667, 0.6667, 0.4811], ["N", 0.8333, 1.0, 0.4811], ["N", 0.6667, 0.1667, 0.4811], ["N", 0.8333, 0.5, 0.4811], ["N", 0.0, 0.8333, 0.4811], ["N", 1.0, 0.3333, 0.4811], ["Ga", 0.1667, 0.6667, 0.4387], ["Ga", 0.3333, 1.0, 0.4387], ["Ga", 0.1667, 0.1667, 0.4387], ["Ga", 0.3333, 0.5, 0.4387], ["Ga", 0.5, 0.8333, 0.4387], ["Ga", 0.5, 0.3333, 0.4387], ["Ga", 0.6667, 0.6667, 0.4387], ["Ga", 0.8333, 1.0, 0.4387], ["Ga", 0.6667, 0.1667, 0.4387], ["Ga", 0.8333, 0.5, 0.4387], ["Ga", 0.0, 0.8333, 0.4387], ["Ga", 1.0, 0.3333, 0.4387], ["N", 0.0, 0.5, 0.4249], ["N", 0.1667, 0.8333, 0.4249], ["N", 0.0, 0.0, 0.4249], ["N", 0.1667, 0.3333, 0.4249], ["N", 0.3333, 0.6667, 0.4249], ["N", 0.3333, 0.1667, 0.4249], ["N", 0.5, 0.5, 0.4249], ["N", 0.6667, 0.8333, 0.4249], ["N", 0.5, 0.0, 0.4249], ["N", 0.6667, 0.3333, 0.4249], ["N", 0.8333, 0.6667, 0.4249], ["N", 0.8333, 0.1667, 0.4249], ["Ga", 0.0, 0.5, 0.3825], ["Ga", 0.1667, 0.8333, 0.3825], ["Ga", 0.0, 0.0, 0.3825], ["Ga", 0.1667, 0.3333, 0.3825], ["Ga", 0.3333, 0.6667, 0.3825], ["Ga", 0.3333, 0.1667, 0.3825], ["Ga", 0.5, 0.5, 0.3825], ["Ga", 0.6667, 0.8333, 0.3825], ["Ga", 0.5, 0.0, 0.3825], ["Ga", 0.6667, 0.3333, 0.3825], ["Ga", 0.8333, 0.6667, 0.3825], ["Ga", 0.8333, 0.1667, 0.3825], ["N", 0.1667, 0.6667, 0.3686], ["N", 0.3333, 1.0, 0.3686], ["N", 0.1667, 0.1667, 0.3686], ["N", 0.3333, 0.5, 0.3686], ["N", 0.5, 0.8333, 0.3686], ["N", 0.5, 0.3333, 0.3686], ["N", 0.6667, 0.6667, 0.3686], ["N", 0.8333, 1.0, 0.3686], ["N", 0.6667, 0.1667, 0.3686], ["N", 0.8333, 0.5, 0.3686], ["N", 0.0, 0.8333, 0.3686], ["N", 1.0, 0.3333, 0.3686], ["H", 0.3333, 1.0, 0.3466], ["H", 0.1667, 0.1667, 0.3466], ["H", 0.3333, 0.5, 0.3466], ["H", 0.5, 0.8333, 0.3466], ["H", 0.6667, 0.6667, 0.3466], ["H", 0.6667, 0.1667, 0.3466], ["H", 0.8333, 0.5, 0.3466], ["H", 0.0, 0.8333, 0.3466], ["H", 1.0, 0.3333, 0.3466], ["Ga", 0.9991, 0.4978, 0.9994], ["Ga", 0.1645, 0.8329, 0.0016], ["Ga", 0.0001, 0.9984, 0.0004], ["Ga", 0.1672, 0.3308, 0.0023], ["Ga", 0.3333, 0.6675, 0.0019], ["Ga", 0.3333, 0.1662, 0.0002], ["Ga", 0.5007, 0.4998, 0.9993], ["Ga", 0.6634, 0.8317, 0.9975], ["Ga", 0.5009, 0.0002, 0.0009], ["Ga", 0.6645, 0.3325, 0.999], ["Ga", 0.8332, 0.6639, 0.0003], ["Ga", 0.8352, 0.1668, 0.0008], ["N", 0.1633, 0.6649, 0.0141], ["N", 0.3328, 0.9996, 0.0143], ["N", 0.1665, 0.1641, 0.0147], ["N", 0.3347, 0.5008, 0.0138], ["N", 0.5021, 0.8346, 0.0143], ["N", 0.4987, 0.3323, 0.0141], ["N", 0.6672, 0.668, 0.013], ["N", 0.8316, 0.9968, 0.0128], ["N", 0.6677, 0.1673, 0.0133], ["N", 0.8329, 0.4961, 0.0138], ["N", 0.9978, 0.8307, 0.0144], ["N", 0.0019, 0.3348, 0.0147], ["Ga", 0.1655, 0.666, 0.0563], ["Ga", 0.3334, 0.0004, 0.0563], ["Ga", 0.1669, 0.166, 0.0565], ["Ga", 0.3342, 0.5002, 0.0562], ["Ga", 0.5013, 0.834, 0.0562], ["Ga", 0.4999, 0.3333, 0.056], ["Ga", 0.6667, 0.6673, 0.0555], ["Ga", 0.8326, 0.9989, 0.0556], ["Ga", 0.6669, 0.1674, 0.0559], ["Ga", 0.8333, 0.4991, 0.0559], ["Ga", 0.9994, 0.8328, 0.0564], ["Ga", 0.0002, 0.3341, 0.0565], ["N", 0.0, 0.5, 0.0701], ["N", 0.1667, 0.8333, 0.0701], ["N", 0.0, 0.0, 0.0701], ["N", 0.1667, 0.3333, 0.0701], ["N", 0.3333, 0.6667, 0.0701], ["N", 0.3333, 0.1667, 0.0701], ["N", 0.5, 0.5, 0.0701], ["N", 0.6667, 0.8333, 0.0701], ["N", 0.5, 0.0, 0.0701], ["N", 0.6667, 0.3333, 0.0701], ["N", 0.8333, 0.6667, 0.0701], ["N", 0.8333, 0.1667, 0.0701], ["Ga", 0.0, 0.5, 0.1124], ["Ga", 0.1667, 0.8333, 0.1124], ["Ga", 0.0, 0.0, 0.1124], ["Ga", 0.1667, 0.3333, 0.1124], ["Ga", 0.3333, 0.6667, 0.1124], ["Ga", 0.3333, 0.1667, 0.1124], ["Ga", 0.5, 0.5, 0.1124], ["Ga", 0.6667, 0.8333, 0.1124], ["Ga", 0.5, 0.0, 0.1124], ["Ga", 0.6667, 0.3333, 0.1124], ["Ga", 0.8333, 0.6667, 0.1124], ["Ga", 0.8333, 0.1667, 0.1124], ["N", 0.1667, 0.6667, 0.1263], ["N", 0.3333, 1.0, 0.1263], ["N", 0.1667, 0.1667, 0.1263], ["N", 0.3333, 0.5, 0.1263], ["N", 0.5, 0.8333, 0.1263], ["N", 0.5, 0.3333, 0.1263], ["N", 0.6667, 0.6667, 0.1263], ["N", 0.8333, 1.0, 0.1263], ["N", 0.6667, 0.1667, 0.1263], ["N", 0.8333, 0.5, 0.1263], ["N", 0.0, 0.8333, 0.1263], ["N", 1.0, 0.3333, 0.1263], ["Ga", 0.1667, 0.6667, 0.1687], ["Ga", 0.3333, 1.0, 0.1687], ["Ga", 0.1667, 0.1667, 0.1687], ["Ga", 0.3333, 0.5, 0.1687], ["Ga", 0.5, 0.8333, 0.1687], ["Ga", 0.5, 0.3333, 0.1687], ["Ga", 0.6667, 0.6667, 0.1687], ["Ga", 0.8333, 1.0, 0.1687], ["Ga", 0.6667, 0.1667, 0.1687], ["Ga", 0.8333, 0.5, 0.1687], ["Ga", 0.0, 0.8333, 0.1687], ["Ga", 1.0, 0.3333, 0.1687], ["N", 0.0, 0.5, 0.1825], ["N", 0.1667, 0.8333, 0.1825], ["N", 0.0, 0.0, 0.1825], ["N", 0.1667, 0.3333, 0.1825], ["N", 0.3333, 0.6667, 0.1825], ["N", 0.3333, 0.1667, 0.1825], ["N", 0.5, 0.5, 0.1825], ["N", 0.6667, 0.8333, 0.1825], ["N", 0.5, 0.0, 0.1825], ["N", 0.6667, 0.3333, 0.1825], ["N", 0.8333, 0.6667, 0.1825], ["N", 0.8333, 0.1667, 0.1825], ["Ga", 0.0, 0.5, 0.2249], ["Ga", 0.1667, 0.8333, 0.2249], ["Ga", 0.0, 0.0, 0.2249], ["Ga", 0.1667, 0.3333, 0.2249], ["Ga", 0.3333, 0.6667, 0.2249], ["Ga", 0.3333, 0.1667, 0.2249], ["Ga", 0.5, 0.5, 0.2249], ["Ga", 0.6667, 0.8333, 0.2249], ["Ga", 0.5, 0.0, 0.2249], ["Ga", 0.6667, 0.3333, 0.2249], ["Ga", 0.8333, 0.6667, 0.2249], ["Ga", 0.8333, 0.1667, 0.2249], ["N", 0.1667, 0.6667, 0.2388], ["N", 0.3333, 1.0, 0.2388], ["N", 0.1667, 0.1667, 0.2388], ["N", 0.3333, 0.5, 0.2388], ["N", 0.5, 0.8333, 0.2388], ["N", 0.5, 0.3333, 0.2388], ["N", 0.6667, 0.6667, 0.2388], ["N", 0.8333, 1.0, 0.2388], ["N", 0.6667, 0.1667, 0.2388], ["N", 0.8333, 0.5, 0.2388], ["N", 0.0, 0.8333, 0.2388], ["N", 1.0, 0.3333, 0.2388], ["H", 0.3333, 1.0, 0.2608], ["H", 0.1667, 0.1667, 0.2608], ["H", 0.3333, 0.5, 0.2608], ["H", 0.5, 0.8333, 0.2608], ["H", 0.6667, 0.6667, 0.2608], ["H", 0.6667, 0.1667, 0.2608], ["H", 0.8333, 0.5, 0.2608], ["H", 0.0, 0.8333, 0.2608], ["H", 1.0, 0.3333, 0.2608], ["Mg", 0.3344, 0.3386, 0.9383], ["Mg", 0.4383, 0.997, 0.8813], ["O", 0.3848, 0.3487, 0.6964], ["O", 0.5208, 0.6759, 0.6931], ["O", 0.1652, 0.3212, 0.9622], ["O", 0.1508, 0.9866, 0.6925], ["O", 0.8323, 0.9954, 0.795], ["O", 0.7042, 0.8556, 0.751], ["O", 0.4626, 0.6227, 0.8931], ["O", 0.5183, 0.8938, 0.7887], ["Mg", 0.0752, 0.1987, 0.8803], ["Mg", 0.5194, 0.1742, 0.9334], ["O", 0.8088, 0.4967, 0.9126], ["Ta", 0.0195, 0.3331, 0.9414], ["O", 0.2897, 0.7812, 0.6976], ["O", 0.184, 0.9023, 0.7522], ["Ta", 0.6145, 0.7853, 0.918], ["O", 0.215, 0.5938, 0.8586], ["O", 0.6744, 0.3572, 0.6461], ["O", 0.0077, 0.4893, 0.9578], ["O", 0.1579, 0.4835, 0.6956], ["Mg", 0.8628, 0.5424, 0.7328], ["O", 0.3333, 0.0039, 0.9175], ["O", 0.0191, 0.9073, 0.7972], ["O", 0.8951, 0.7178, 0.752], ["O", 0.3291, 0.1651, 0.6477], ["O", 0.35, 0.6414, 0.7461], ["Ta", 0.2125, 0.6308, 0.7238], ["O", 0.8169, 0.39, 0.847], ["O", 0.0283, 0.9929, 0.9615], ["O", 0.8322, 0.6342, 0.9612], ["Mg", 0.8298, 0.5006, 0.6677], ["O", 0.002, 0.4947, 0.6488], ["O", 0.8509, 0.3374, 0.6956], ["O", 0.6424, 0.4049, 0.8003], ["O", 0.6725, 0.0213, 0.6935], ["O", 0.9419, 0.5747, 0.8036], ["Mg", 0.7753, 0.1216, 0.8837], ["O", 0.8132, 0.1434, 0.7415], ["O", 0.9221, 0.1633, 0.8503], ["Ta", 0.6703, 0.1698, 0.7144], ["Ta", 0.6739, 0.6726, 0.6735], ["O", 0.3327, 0.7032, 0.9632], ["O", 0.1794, 0.6959, 0.9142], ["O", 0.7261, 0.1799, 0.7974], ["O", 0.8657, 0.1894, 0.6452], ["Ta", 0.1654, 0.0195, 0.9351], ["O", 0.9806, 0.6963, 0.6986], ["O", 0.5027, 0.9437, 0.8478], ["Mg", 0.558, 0.5157, 0.789], ["O", 0.7368, 0.6833, 0.8014], ["O", 0.2249, 0.7587, 0.8059], ["O", 0.8245, 0.6724, 0.6465], ["Mg", 0.4998, 0.837, 0.6696], ["O", 0.0493, 0.0124, 0.86], ["O", 0.4415, 0.8232, 0.9093], ["Ta", 0.6734, 0.5047, 0.9362], ["O", 0.5105, 0.3673, 0.9115], ["Ta", 0.0518, 0.8668, 0.7243], ["Mg", 0.4731, 0.4587, 0.8762], ["Mg", 0.2374, 0.0784, 0.7809], ["O", 0.3369, 0.6586, 0.6482], ["O", 0.1789, 0.1645, 0.9131], ["Mg", 0.1632, 0.1562, 0.67], ["O", 0.3249, 0.1623, 0.9596], ["O", 0.2006, 0.4518, 0.9155], ["O", 0.4823, 0.0022, 0.9609], ["Mg", 0.5732, 0.2258, 0.7793], ["Ta", 0.3982, 0.915, 0.815], ["O", 0.1707, 0.1926, 0.8049], ["Ta", 0.9913, 0.3189, 0.6735], ["Ta", 0.6992, 0.0329, 0.7739], ["O", 0.8701, 0.194, 0.962], ["O", 0.1656, 0.3368, 0.65], ["O", 0.5031, 0.4913, 0.9598], ["O", 0.9994, 0.0041, 0.6459], ["O", 0.6442, 0.3354, 0.9595], ["Mg", 0.3219, 0.9958, 0.6681], ["Mg", 0.9979, 0.8372, 0.6637], ["O", 0.9851, 0.1638, 0.6917], ["Ta", 0.8481, 0.8347, 0.7772], ["Mg", 0.8299, 0.0032, 0.6624], ["Mg", 0.3456, 0.5003, 0.6709], ["O", 0.4019, 0.2327, 0.7554], ["O", 0.9349, 0.6995, 0.8517], ["Mg", 0.9895, 0.647, 0.9334], ["O", 0.9498, 0.2476, 0.906], ["O", 0.1574, 0.8288, 0.6461], ["Mg", 0.5367, 0.6873, 0.7363], ["O", 0.6871, 0.3559, 0.7386], ["O", 0.5159, 0.5173, 0.6475], ["Ta", 0.3317, 0.8431, 0.9412], ["O", 0.6793, 0.5243, 0.6939], ["O", 0.8212, 0.8424, 0.6909], ["O", 0.4652, 0.9704, 0.6481], ["O", 0.6173, 0.1654, 0.895], ["Mg", 0.8434, 0.0039, 0.7204], ["O", 0.1674, 0.8381, 0.9605], ["O", 0.0486, 0.8519, 0.9098], ["O", 0.2505, 0.9112, 0.8575], ["Ta", 0.5082, 0.3552, 0.7268], ["Mg", 0.5038, 0.3248, 0.6643], ["Ta", 0.0704, 0.8623, 0.8685], ["Mg", 0.8825, 0.2792, 0.825], ["Mg", 0.9814, 0.0535, 0.8243], ["O", 0.5496, 0.5219, 0.7466], ["Mg", 0.1759, 0.6744, 0.6619], ["O", 0.0824, 0.4049, 0.8138], ["O", 0.5675, 0.0786, 0.7482], ["O", 0.2656, 0.3478, 0.8608], ["Ta", 0.781, 0.5209, 0.8276], ["Ta", 0.2269, 0.3658, 0.8217], ["O", 0.0614, 0.6014, 0.7464], ["Mg", 0.6928, 0.3614, 0.8818], ["O", 0.6404, 0.4844, 0.8571], ["O", 0.7321, 0.9373, 0.898], ["O", 0.9811, 0.9744, 0.7416], ["O", 0.399, 0.0745, 0.8016], ["Mg", 0.0696, 0.7347, 0.78], ["O", 0.6403, 0.8278, 0.9576], ["O", 0.6936, 0.67, 0.9163], ["O", 0.5261, 0.2004, 0.6978], ["Mg", 0.1015, 0.5844, 0.8254], ["O", 0.6646, 0.8283, 0.6463], ["O", 0.3931, 0.4935, 0.8066], ["Ta", 0.2825, 0.6175, 0.8948]]}, "definitions": "The barrier for holes is the channel's valence edge less the insulator's, and that for electrons is the insulator's conduction edge less the channel's. By our own rule, the glass's valence edge passes over one filled level for every 20 anions, which in oxides usually puts it 0.2 to 0.7 eV under the highest, and with nitrogen can put it further. Its conduction edge passes over up to as many empty levels that are spread over fewer than ten atoms.", "run_times": ["r²SCAN and HSE06 on the channel's crystal (4 atoms): 11 s on 16 vCPUs (Intel Xeon).", "melt, quench and vibrations of the glass with PET-MAD, 6 runs (117 atoms): 2,294 to 2,632 s each on 4 vCPUs (AMD EPYC).", "r²SCAN relaxation of the glass in the DFT code, 6 runs (117 atoms): 145 to 915 s each on 16 vCPUs (AMD EPYC, Intel Xeon).", "levels of the glass in the DFT code, once with HSE06 and twice with dielectric-dependent PBE0, 6 runs (117 atoms): 263 to 670 s each on 16 vCPUs (AMD EPYC, Intel Xeon).", "melt and quench of the insulator on the channel with PET-MAD, 10 runs (294 atoms): 1,460 to 2,778 s each on 16 vCPUs (AMD EPYC).", "r²SCAN relaxation of the stack in the DFT code, 10 runs (384 atoms): 321 to 833 s each on 16 vCPUs (AMD EPYC, Intel Xeon)."]}